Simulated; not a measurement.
{"material": "amorphous Zr₆₇W₂₈Al₅", "nominal_atomic_percent": {"Al": 5.0, "W": 28.0, "Zr": 67.0}, "how_its_cells_were_made": "The learned potential PET-MAD-S 1.6 cooled 6 melts of about 100 atoms (starting temperature 2700 to 2900 K) at 29 to 32 K/ps, with its pressure corrected to DFT's, to 45% of their starting temperature, and then to 300 K in a few ps. VASP, in r²SCAN at one k-point, without spin, then relaxed each glass's atoms and volume at 0 K. So fast a quench leaves more disorder than a real glass has, and the composition may really crystallise or unmix.", "cell": "Number 4 of 6. One cell's values scatter about the glass's.", "atoms_in_the_cell": {"Al": 6, "W": 28, "Zr": 68}, "structure": {"method": "A learned potential's quench, relaxed in r²SCAN by VASP.", "cubic_cell_side_angstrom": 12.842, "positions_angstrom": {"Al": [[9.25, 5.97, 1.09], [4.39, 4.65, 6.3], [7.48, 7.86, 8.36], [12.52, 5.26, 9.85], [6.56, 9.68, 6.23], [2.46, 0.88, 8.18]], "W": [[8.64, 8.18, 2.69], [0.87, 3.01, 9.03], [4.04, 11.82, 0.66], [10.92, 12.02, 8.56], [7.93, 12.37, 9.78], [2.03, 0.58, 12.82], [7.13, 5.97, 2.85], [6.4, 11.81, 11.84], [8.46, 10.83, 0.91], [6.54, 2.51, 7.12], [10.85, 1.7, 0.3], [11.22, 4.15, 1.55], [1.96, 3.19, 6.64], [8.75, 0.89, 7.79], [2.2, 4.84, 10.9], [6.88, 12.29, 6.86], [12.08, 6.89, 5.32], [11.91, 10.68, 6.55], [1.82, 9.04, 6.67], [2.73, 6.99, 12.44], [1.16, 1.88, 4.65], [9.65, 6.35, 7.12], [5.18, 3.26, 1.95], [11.42, 6.21, 12.2], [2.7, 2.15, 10.77], [6.13, 10.26, 1.33], [4.59, 6.29, 4.16], [0.56, 5.5, 0.62]], "Zr": [[9.77, 3.9, 11.92], [0.0, 3.02, 11.84], [6.4, 3.85, 4.43], [0.35, 1.92, 1.97], [5.57, 0.77, 9.09], [8.97, 3.45, 6.33], [8.62, 3.06, 2.31], [7.44, 1.09, 4.68], [8.98, 10.3, 7.95], [12.38, 1.1, 7.04], [1.1, 11.09, 8.36], [4.68, 9.36, 11.75], [7.05, 4.23, 0.34], [7.37, 6.75, 5.57], [9.99, 4.47, 9.02], [1.72, 10.5, 11.98], [3.1, 3.96, 3.81], [6.77, 5.16, 8.14], [10.95, 2.29, 4.12], [0.09, 4.52, 3.75], [12.18, 4.55, 6.82], [2.67, 3.62, 0.63], [3.55, 9.09, 1.6], [3.57, 12.12, 10.51], [9.8, 5.37, 4.15], [0.33, 0.21, 10.35], [0.36, 9.29, 4.29], [7.84, 6.17, 10.93], [4.04, 3.36, 8.7], [2.16, 5.84, 8.36], [11.83, 9.98, 10.31], [4.85, 11.57, 3.89], [4.63, 6.02, 1.3], [1.89, 6.84, 2.7], [0.69, 7.6, 10.84], [10.61, 1.69, 9.86], [4.95, 4.4, 11.39], [7.0, 7.76, 0.5], [6.46, 0.39, 1.91], [7.82, 10.94, 3.92], [5.91, 10.34, 8.97], [7.54, 2.86, 9.86], [3.48, 1.15, 2.64], [10.17, 7.47, 9.77], [6.02, 8.55, 3.62], [2.04, 6.31, 5.57], [9.62, 0.18, 2.32], [2.94, 8.85, 9.18], [8.2, 1.16, 12.4], [4.31, 1.55, 5.8], [4.93, 1.49, 12.37], [1.7, 11.47, 2.28], [10.71, 10.21, 2.66], [12.2, 12.03, 0.46], [0.34, 8.71, 0.85], [1.98, 12.1, 5.47], [4.12, 11.24, 7.05], [9.89, 8.63, 5.31], [4.65, 7.57, 6.94], [11.47, 7.09, 2.49], [12.32, 12.47, 4.04], [10.12, 8.65, 0.0], [4.89, 6.88, 9.98], [7.82, 9.48, 10.99], [9.92, 11.77, 11.5], [3.34, 9.17, 4.63], [12.36, 7.98, 7.81], [9.83, 12.23, 5.61]]}}, "density": {"method": "The volume that VASP's r²SCAN gave after the learned potential's quench.", "known_error": "Against 31 measured amorphous metals it was 3% high on average, and its root-mean-square error in a change was 9%.", "g_per_cm3": 9.03}, "resistivity": {"method": "Calculated by the Kubo–Greenwood formula, in r²SCAN without spin, by our plane-wave PAW DFT code, at 500 eV on a shifted 3×3×3 mesh. The formula's delta function is broadened to a half-width of 0.1 eV at 1/e of its height. The conductivity is averaged over the axes. The structure is VASP's relaxed one, with no thermal motion, so the temperature enters only by the Fermi function. Spin–orbit coupling, localisation beyond the cell, and a real sample's impurities, voids and surfaces are left out.", "known_error": "It narrowly missed our bar on 93 measured amorphous metals with under 40% of Mn, Fe and Co. It was about 10% low on average, and the root-mean-square error of the logarithm was 26% (32% among films), against 53% for one constant. By a split made afterwards, the 71 that are based on transition metals give 21% against 28%, with 83% of clearly different pairs in the right order, where our bar is 85%. All ten that measure over 300 µΩ cm came out at 0.4 to 0.7 of that. Only one of the 93 held nitrogen, and none was a boride or phosphide of an early transition metal.", "at_300_k_microohm_cm": 140.0, "at_other_broadenings_microohm_cm": {"0.05 eV": 142.0, "0.2 eV": 136.0, "0.4 eV": 135.0}, "notes_on_the_results": {"cautions": ["Among the checked alloys that were calculated at 100 to 200 µΩ cm, one constant did as well as this method (22%), so a small difference from another such alloy may not be real."]}}, "density_of_states": {"method": "Our sums over the same levels, in r²SCAN without spin, by our plane-wave PAW DFT code, each broadened by exp(−x²/s²) with s = 0.15 eV, and counting both spins.", "known_error": "It wasn't checked against measurements. A measured Sommerfeld coefficient is larger than the bare one, by the electrons' coupling to vibrations and spins.", "at_the_fermi_level_per_ev_and_atom": 1.0}, "run_times": ["r²SCAN ground state and Kubo–Greenwood sums in our DFT code (102 atoms): 390 s on 16 vCPUs (AMD EPYC)."]}